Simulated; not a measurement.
{"formula": "PdCu3", "space_group": "P4/mmm", "property": "plasma frequency and Fermi velocity", "method": {"name": "r²SCAN", "program": "The DFT code and BoltzTraP2 26.3.1", "known_error": "In our tests on 28 metals, its plasma frequencies missed the measured ones by 13% in the median and were mostly too high, most of all in the magnets Fe and FeSn, at 1.7 and 2.6 times the measured."}, "notes": ["BoltzTraP2 interpolated the bands from 1026 irreducible k-points. The sums over the Fermi surface are at 300 K, without spin–orbit coupling. The plasma frequency is Drude's, unscreened. All electrons are taken to have one mean free path λ, which isn't calculated. Correlations that make electrons heavier are left out."], "values": {"plasma_frequency_eV": 5.59, "rms_fermi_velocity_1e5_m_per_s": 7.5, "resistivity_times_mean_free_path_1e-16_ohm_m2": 12.9, "lowest_plasma_frequency_eV": 5.39, "highest_plasma_frequency_eV": 5.69, "resistivity_times_mean_free_path_along_best_axis_1e-16_ohm_m2": 12.0, "resistivity_times_mean_free_path_along_worst_axis_1e-16_ohm_m2": 15.3}, "structure": {"cell": {"a": 3.687, "c": 25.491}, "sites": [["Pd", "1a", 0, 0, 0], ["Pd", "2g", 0, 0, 0.143], ["Pd", "2h", 0.5, 0.5, 0.2853], ["Pd", "2h", 0.5, 0.5, 0.4283], ["Cu", "1c", 0.5, 0.5, 0], ["Cu", "2e", 0, 0.5, 0.5], ["Cu", "2g", 0, 0, 0.2855], ["Cu", "2g", 0, 0, 0.4286], ["Cu", "2h", 0.5, 0.5, 0.1429], ["Cu", "4i", 0, 0.5, 0.0715], ["Cu", "4i", 0, 0.5, 0.2142], ["Cu", "4i", 0, 0.5, 0.3568]], "relaxed_in": "r²SCAN", "starting_structure": "a calculated one from the Materials Project"}, "ground_state": {"method": "r²SCAN", "program": "dft", "energy_above_hull_meV_per_atom": 0, "magnetic_order": "none"}, "notes_on_the_results": {"notes": ["The plasma frequency is 5.69 eV in the ab plane and 5.39 along c, with a root mean square of 5.59. On their own k-mesh, these sums have 0.26 states per eV and atom at the Fermi level.", "The resistivity times λ is 12.0 × 10⁻¹⁶ Ω m² in the ab plane and 15.3 along c, with a harmonic mean of 12.9.", "The remaining notes are on the crystal's structure and ground state.", "The crystal's relaxation began in space group P4mm with 28 atoms in the primitive cell, and ended within 0.03 Å of the higher symmetry of space group P4/mmm."]}, "run_times": {"this_property": ["r²SCAN single point with band energies, 17 runs (28 atoms, 128 k-points): from 15 s (bands at 42 k-points) to 2.4 min (bands at 225 k-points) on 16 vCPUs, summing to 25 min.", "BoltzTraP2, band interpolation and Boltzmann transport, 5 runs (28 atoms): from 12 s (20 bands, 42 irreducible k-points) to 25 s (20 bands, 1,026 irreducible k-points) on 4 vCPUs (AMD EPYC), summing to 82 s.", "Together these used 6.8 vCPU-hours."]}}